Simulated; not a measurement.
{"formula": "CsAsP2O8", "space_group": "P-3", "property": "refractive index and optical absorption", "method": {"name": "r²SCAN by independent particles, moved to HSE06's gap, without excitons, local fields, phonons or spin–orbit coupling", "program": "dft", "known_error": "In our tests on 54 crystals with direct gaps over 1.2 eV, it missed the refractive index measured below the gap by 3% on average, while Abbe numbers were about a quarter too high, and absorption near the edge was often only half the measured."}, "notes": ["Coordinates of k are in the reciprocal axes of the conventional cell.", "The remaining notes are on the crystal's structure and ground state.", "The gap in r²SCAN is typically 20 to 30% too narrow, by our tests."], "values": {"refractive_index_at_long_wavelengths": 1.64, "electronic_permittivity": 2.69, "refractive_index_at_589_nm": 1.66, "refractive_index_at_589_nm_by_polarisation": {"across c": 1.64, "along c": 1.68}, "birefringence_at_long_wavelengths": 0.039, "birefringence_at_589_nm": 0.044, "abbe_number": 56, "onset_of_direct_absorption_at_1_per_μm_eV": 5.73, "onset_above_band_gap_eV": 0.26, "onset_of_direct_absorption_at_10_per_μm_eV": 5.87, "direct_absorption_at_589_nm_per_μm": 0, "efficiency_of_an_ideal_solar_cell_0.5_μm_thick_by_direct_absorption_percent": 0.0}, "structure": {"cell": {"a": 4.667, "c": 9.271}, "sites": [["Cs", "1a", 0, 0, 0], ["As", "1b", 0, 0, 0.5], ["P", "2d", "1/3", "2/3", 0.324], ["O", "2d", "1/3", "2/3", 0.1645], ["O", "6g", 0.0451, 0.3341, 0.3844]], "relaxed_in": "r²SCAN", "starting_structure": "a calculated one from the Open Quantum Materials Database"}, "ground_state": {"method": "r²SCAN", "program": "dft", "energy_above_hull_meV_per_atom": 0, "magnetic_order": "none"}, "notes_on_the_results": {"notes": ["Every transition is moved up by 1.26 eV, which makes the least direct gap 5.60 eV, as in HSE06. The band gap in HSE06 is 5.47 eV, and without phonons nothing is absorbed between the two.", "The transition across r²SCAN's least direct gap, at a point near k = (0, 0, 0.27), is weak: its Kane energy 2|p|²/m is 0.03 eV, as a mean over polarisations (0.04 across c and 0.00 along c). That is summed over the 2 transitions within about 0.03 eV of the lowest. The first transition at that point whose mean Kane energy is 1 eV or more lies 1.43 eV higher.", "Some polarisation reaches 1 per μm at 5.67 eV, and at 5.84 eV all of them do, a spread of 0.17 eV. By axis, it is first reached at 5.84 eV across c and 5.67 eV along c.", "Up to 13 eV, the mean ε₂, smoothed by 0.1 eV, has 7 peaks, of which the lowest in energy and the most prominent are 2.2 at 6.0 eV, 1.2 at 7.0 eV, 2.2 at 10.4 eV and 3.2 at 12.5 eV.", "The onsets share the error of HSE06's gap. In our tests on crystals other than halides to which it gave 4 to 6 eV, HSE06 missed 14 measured band gaps by 0.4 eV on average, nearly always too narrow, and 28 edges of absorption by as much, either way."]}, "run_times": {"this_property": ["HSE06 single point with band energies (12 atoms, 32 k-points, bands at 2 k-points): 10 s on 16 vCPUs (AMD EPYC).", "r²SCAN single point with independent-particle optics (12 atoms, 108 k-points, 79 bands, k·p interpolation between the k-points): 25 s on 4 vCPUs (AMD EPYC).", "r²SCAN single point with independent-particle optics (12 atoms, 108 k-points, 1 k-point for the optics, 22 empty bands): 10 s on 4 vCPUs (AMD EPYC).", "Together these used 5.0 vCPU-minutes."]}}